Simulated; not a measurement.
{"formula": "Hf2Co2Ni", "space_group": "Immm", "property": "magnetic ground state among collinear orders", "method": {"name": "r²SCAN", "program": "dft", "known_error": "On metals of V to Ni other than oxides and halides in our tests, it told rightly whether a magnet has a net moment or is an antiferromagnet in 82 of 96, made strong magnets' net moments 14% too large on average, and gave moments to 13 of 22 that have no magnetic order. Its competing phases and elements may have used any of our builds. Put on one zero, their energies agreed within 0.13 meV per atom in nine of ten, but about one magnetic run in fifty ended in another state."}, "notes": ["The moments are spins alone, and a site's is that within a sphere whose radius is about 0.4 of its atom's shortest bond.", "The values with spin–orbit coupling rest on a further run, with no atom moved and the spins started along c. All the others leave it out.", "r²SCAN puts the magnetic metals Cr, Fe and Co too low in energy beside many of their compounds, so one that has been made can seem unstable, most of all where that element is among its competing phases.", "Plain r²SCAN's moments in the antiferromagnetic metals that we tested were about right where the measured ones are large, but 1 to 2 μB too high where those are about 2 μB or less. Plain r²SCAN also gives moments, small or large, to many metals that have no magnetic order."], "caution": "Some of these results are doubtful; see the notes after them.", "structure": {"cell": {"a": 4.001, "b": 5.006, "c": 7.34}, "sites": [["Hf", "4i", 0, 0, 0.2898], ["Co", "4g", 0, 0.2794, 0], ["Ni", "2b", 0, 0.5, 0.5]], "relaxed_in": "r²SCAN", "starting_structure": "a calculated one from the Alexandria database"}, "values": {"magnetic_order": "antiferromagnetic", "kind_of_order_is_decided_in_this_method": true, "net_moment_μB_per_formula_unit": 0.0, "site_moments_μB": {"Co": [0.72, -0.72], "Ni": [0.23, -0.23]}, "with_spin_orbit": {"sizes_of_spin_moments_μB": {"Co": 0.72, "Ni": 0.23}}, "without_it_on_the_same_k_points": {"sizes_of_spin_moments_μB": {"Co": 0.73, "Ni": 0.24}}, "list_of_orders": [{"order": "the ground state's order (spins opposed in none of the Co–Co pairs at 2.78 Å, none at 4.00 Å and all at 4.20 Å)", "energy_meV_per_magnetic_atom": -12.8}, {"order": "parallel spins", "energy_meV_per_magnetic_atom": 0}, {"order": "spins opposed in none of the Co–Co pairs at 2.78 Å, all at 4.00 Å and half at 4.20 Å", "energy_meV_per_magnetic_atom": 2.2}, {"order": "spins opposed in all of the Co–Co pairs at 2.78 Å, none at 4.00 Å and half at 4.20 Å (0.6 μB on Co)", "energy_meV_per_magnetic_atom": 14.9}]}, "ground_state": {"method": "r²SCAN", "program": "dft", "energy_above_hull_meV_per_atom": 158}, "notes_on_the_results": {"notes": ["By their coarse meshes of k-points, the list's energies can be several meV off.", "Spins are parallel out to 4.00 Å, and opposed in all of the Co–Co pairs at 4.19 Å and in none at 4.57 Å. The spins form alternating (001) layers, 3.7 Å apart.", "This is the lowest state found from 11 collinear starts. The list's distances and energies, per Co, are from rougher runs with fewer k-points, on the structure relaxed from parallel spins. With the two compared states relaxed and with the full k-points, this state lies 12.5 meV per Co below parallel spins. The list leaves out further states, from +15.4 up."]}}